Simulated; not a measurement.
{"step": "SiH2N(C(CH3)(NCH3))(CH3)* → Me-amd* + SiH2*", "abbreviations": {"Me-amd": "N,N'-dimethylacetamidinate, C4H9N2"}, "face": "Rh(111)", "about": "Part of a network of reactions for the thermal atomic layer deposition of Rh on itself. The slab was cut from the crystal at rev-vdW-DF2's lattice (a = 3.811 Å), and is 6.6 Å thick, with its lowest 50% of atoms held. In rev-vdW-DF2's tests of this slab with Cl, CO and an adatom, a finer k-mesh than the energies' moved an energy of adsorption by up to 0.01 eV (0.6%), a wider cell (where the site was the same) by 0.04 eV (2.1%), and more held layers by 0.06 eV (3.0%), where the percentages are of those energies' mean size. The clean slab has no moment in rev-vdW-DF2, but r²SCAN+rVV10 has a magnetic state that is 3 meV an atom lower, which isn't used.", "method": "Plane-wave PAW DFT in our DFT code. rev-vdW-DF2 made the structures and vibrations, from starts that learned potentials proposed, and r²SCAN+rVV10, optB88-vdW and RPBE are single points on those structures. optB88-vdW is close kin to rev-vdW-DF2, so their agreement shows little, and RPBE has no dispersion, so it binds large fragments too weakly. A star marks what is adsorbed. Each fragment is alone in its cell on a clean face, where a film that grows is crowded and rough. Energies are electronic, with no zero-point energy unless they say so. The slab is Rh64, with its lowest 32 atoms held, in a cell of 1.01 nm² by 25 Å, with a dipole correction. Its k-mesh is 2×2 shifted for structures and 3×3 shifted for energies, which are extrapolated from a Gaussian smearing of 0.2 eV. Each energy had a search for lower electronic states. rev-vdW-DF2's also tested for a magnet, and the other methods have spin only where it found one. Reactants and products are each at their lowest found, and apart, from runs that aren't among those timed here.", "search": "The learned potential PET-MAD began 36 scans and 80 guesses with the bonds half made, and refined the lowest.", "known_errors": ["Against 9 binding energies of H, O and small molecules on Ru, Rh and Ir, derived from measurements, the mean absolute error was 0.33 eV (29% of the mean size) in rev-vdW-DF2, 0.49 (43%) in r²SCAN+rVV10, 0.33 (29%) in optB88-vdW and 0.29 (25%) in RPBE. In rev-vdW-DF2, all of them were too strong. RPBE's error is mostly that of NH₃ and two alkanes, which it binds too weakly or not at all. In rev-vdW-DF2, 7 differences between them of over 0.2 eV (0.61 on average) were 25% off, and 100% had the right sign. So rev-vdW-DF2 missed our pass mark (0.2 eV and 25%, with differences under 50% off and 85% right in sign). Trends between faces are barely tested. No measured case had a halogen, a precursor or a large ligand, or was on Mo or a compound.", "A random 162 steps were searched again on PET-MAD alone, about three times as hard and from another seed. In rev-vdW-DF2 its top was over 0.1 eV lower (about 14% of a typical barrier) in 24, and that much higher in 11. Only 10 of the lower ones were converged saddles that lead to the products, and those were at most 0.5 eV lower.", "As a test of the program alone, VASP made r²SCAN+rVV10 single points on the same structures for 1099 steps of smaller fragments without spin. Its barriers differed from our DFT code's by a mean 0.004 eV (0.6% of their mean size), and by at most 0.03."], "outcome": "Its barrier is unknown, which doesn't show that the step is slow. The search with the potential found no path from these reactants to these products.", "notes": ["SiH2N(C(CH3)(NCH3))(CH3)* has no energy, as it relaxed to SiHN(C(CH3)(NCH3))(CH3)* + H*."], "run_times": ["a search for a fragment's poses with the learned potential PET-MAD (82 atoms): 803 s on 16 vCPUs (AMD EPYC).", "a search for a step's saddles with the learned potential PET-MAD (82 atoms): 2,098 s on 16 vCPUs (AMD EPYC)."]}